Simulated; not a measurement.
{"formula": "Li2O", "space_group": "Pnma", "property": "orbital make-up of the electronic states", "method": {"name": "r²SCAN, with Löwdin's projections of the states", "program": "our DFT code", "known_error": "In our tests on 61 crystals, our DFT code and VASP agreed within 0.05 eV on a centre and 1 point on a share nine times in ten, but another choice of orbitals often changes a share by 10 to 60% of itself, and typically moves a centre by 0.1 eV, or by 0.3 for an early metal's d and 0.7 for a metal's p."}, "notes": ["Our DFT code projects the states on free atoms' orbitals, made orthogonal by Löwdin's method, and our own script averages over energy, so counts and shares are approximate.", "A shell's centre is the mean energy of the middle 80% of its filled states, over all its element's atoms, and its marks are the means around their 10% and 90% points. Its count includes its share of the bonds, so a formally empty shell has one too.", "What a shell has below the lowest energy that is counted, as in the 2s bands of N, O and F, is left out, so its count can be short.", "Energies are from the valence-band top, and states are counted down to −12 eV. A shell may have gaps between its marks, so its centre is a mean and needn't be a level. Weight in a distant band can pull a mark far out, and the centre too.", "The shares of the highest filled and the lowest empty state are means over any states that are degenerate with them. Those within 0.3 eV can differ, since a flatter band nearby can outweigh that state.", "The remaining notes are on the crystal's structure and ground state.", "The gap in r²SCAN is typically 20 to 30% too narrow, by our tests."], "caution": "Some of these results are doubtful; see the notes after them.", "values": {"filled_shells": {"O 2p": {"electrons_per_atom": 5.5, "centre_eV": -1.4, "lower_mark_eV": -2.6, "upper_mark_eV": -0.4}}, "shares_within_0.3_eV_of_the_valence_band_top_percent": {"O 2p": 98, "the rest": 2}, "shares_within_0.3_eV_of_the_conduction_band_bottom_percent": {"O 2p": 3, "the rest": 97}, "shares_of_the_highest_filled_state_percent": {"O 2p": 99, "the rest": 1}, "shares_of_the_lowest_empty_state_percent": {"the rest": 100}}, "structure": {"cell": {"a": 5.054, "b": 3.09, "c": 5.814}, "sites": [["Li", "4c", 0.0108, 0.25, 0.1589], ["Li", "4c", 0.141, 0.25, 0.58], ["O", "4c", 0.254, 0.25, 0.9006]], "relaxed_in": "r²SCAN", "starting_structure": "a calculated one from the Materials Cloud three-dimensional crystals database, as copied in the data set Massive Atomic Diversity"}, "ground_state": {"method": "r²SCAN", "program": "our DFT code", "energy_above_hull_meV_per_atom": 89, "magnetic_order": "none"}, "notes_on_the_results": {"notes": ["The rest of the states lies in shells that aren't named, such as most elements' outer s, or in no orbital, as between the atoms. At the conduction-band bottom it is so large that the named shells are a poor description. Most metals' empty p shells aren't projected on, so their neighbours' counts and shares take in part of that weight.", "The remaining notes are on the crystal's structure and ground state.", "The crystal lies 89 meV per atom above another structure of this formula, a measured one (COD 4121514) in space group Fm-3m."]}, "run_times": {"this_property": ["Our DFT code, r²SCAN single point with density of states (12 atoms, 200 k-points, 1,980-point k-mesh for the density of states): 6 s on 16 vCPUs (AMD EPYC)."]}}